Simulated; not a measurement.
{"formula": "K6Yb3P5S20", "space_group": "C2/c", "property": "a calculation that gave no result", "of": "relaxed structure and ground state", "method": {"name": "PBE", "program": "VASP 6.6.1", "in_general": "The crystal is relaxed with density functional theory in VASP, a plane-wave PAW code, using PBE, a GGA functional, with spin. DFT starts from a learned potential's guess (PET-MAD or PET-OMat) where that lies near the starting structure, and from the starting structure too where the guess goes far. A few collinear magnetic orders are tried wherever a moment survives, and the relaxation keeps the starting symmetry unless such an order lowers it. All this is at 0 K, for perfectly ordered crystals, without zero-point energy, spin–orbit coupling, a Hubbard U or long-range dispersion forces. VASP gives the energies, forces and stresses, and our own optimiser moves the atoms and the cell, with the stress corrected for the finite cutoff."}, "notes": ["Its times may leave out other runs that it had begun."], "structure": {"relaxed_in": null, "starting_structure": "a measured one from the Crystallography Open Database", "before_relaxation": {"space_group": "C2/c", "cell": {"a": 27.12, "b": 12.551, "c": 25.193, "beta": 118.94}, "sites": [["K", "8f", 0.0308, 0.1786, 0.0217], ["K", "8f", 0.0686, 0.2107, 0.2303], ["K", "8f", 0.0722, 0.2054, 0.732], ["K", "8f", 0.1682, 0.3326, 0.577], ["K", "8f", 0.1779, 0.4018, 0.3624], ["K", "8f", 0.2178, 0.2899, 0.0736], ["Yb", "8f", 0.0141, 0.4903, 0.8775], ["Yb", "8f", 0.125, 0.0062, 0.4374], ["Yb", "8f", 0.2327, 0.0302, 0.2434], ["P", "8f", 0.0674, 0.2624, 0.4078], ["P", "8f", 0.0831, 0.2621, 0.9056], ["P", "8f", 0.1267, 0.4623, 0.69], ["P", "8f", 0.1697, 0.0006, 0.5947], ["P", "8f", 0.1773, 0.0278, 0.3362], ["S", "8f", 0.021, 0.1267, 0.3848], ["S", "8f", 0.0341, 0.1338, 0.8969], ["S", "8f", 0.0454, 0.356, 0.4604], ["S", "8f", 0.0503, 0.3509, 0.332], ["S", "8f", 0.0505, 0.3483, 0.8263], ["S", "8f", 0.0679, 0.3733, 0.6204], ["S", "8f", 0.0821, 0.4445, 0.2177], ["S", "8f", 0.0863, 0.3658, 0.9706], ["S", "8f", 0.0935, 0.0479, 0.5278], ["S", "8f", 0.0951, 0.0302, 0.3158], ["S", "8f", 0.1503, 0.2248, 0.4515], ["S", "8f", 0.1599, 0.2024, 0.9277], ["S", "8f", 0.163, 0.1311, 0.1393], ["S", "8f", 0.1736, 0.4496, 0.1634], ["S", "8f", 0.1819, 0.3695, 0.7601], ["S", "8f", 0.1911, 0.1003, 0.7954], ["S", "8f", 0.1958, 0.1628, 0.3013], ["S", "8f", 0.2087, 0.1166, 0.6585], ["S", "8f", 0.2154, 0.0325, 0.0523], ["S", "8f", 0.2264, 0.0249, 0.4279]]}}, "notes_on_the_results": {"notes": ["It was stopped before it finished."]}, "run_times": {"this_calculation": ["The learned potential PET-MAD, first guess at the structure, which DFT may not use (136 atoms): 44 s on 4 vCPUs (AMD EPYC).", "VASP, PBE single point, unfinished, 2 runs (136 atoms, 3 k-points, spin-polarised, light settings): 10 h each on 32 vCPUs (AMD EPYC).", "Together these used 640 vCPU-hours."]}}